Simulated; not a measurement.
{"formula": "CaMg2MnSe4", "space_group": "I4/mmm", "property": "relaxed structure and formation energy", "method": {"name": "r²SCAN", "program": "dft", "known_error": "On compounds other than oxides and halides in our tests, it missed measured formation enthalpies by 0.06 eV per atom and volumes by 1.6% on average. Its competing phases and elements may have used any of our builds. Put on one zero, their energies agreed within 0.13 meV per atom in nine of ten, but about one magnetic run in fifty ended in another state."}, "notes": ["A learned potential took the relaxation's first steps, and DFT finished it. No distortion of lower symmetry was looked for, except any that an order of spins or orbitals brings, so the crystal may be unstable against one.", "The hull is built from a list of measured and predicted phases of these elements, in the same method. Most of those were relaxed by a learned potential and then loosely by DFT, which in a few left the potential's cell as it was.", "In our tests the cohesive energies of 22 transition metals missed by 0.4 eV per atom on average, and a compound carries its elements' errors in proportion.", "A label such as Se1 counts that element's sites, in the structure's order.", "Our list of phases has no other structure of this formula, so none was compared.", "Its gap is called direct or indirect in the zone of the magnetic cell, which is twice as large as the crystal's primitive cell and folds its bands.", "r²SCAN can choose the wrong magnetic order, or give one to a crystal that really has none."], "caution": "Some of these results are doubtful; see the notes after them.", "values": {"formation_energy_eV_per_atom": -1.496, "energy_above_hull_meV_per_atom": 56, "cohesive_energy_eV_per_atom": 3.85, "band_gap_eV": 1.78, "gap_is_direct": false, "least_direct_gap_eV": 2.31, "density_g_per_cm3": 4.36, "volume_Å3_per_atom": 21.89, "magnetic_order": "antiferromagnetic", "kind_of_order_is_decided_in_this_method": true, "net_moment_μB_per_formula_unit": 0.0, "dimensions_of_bonding": 3, "is_polar": false, "nearest_neighbours_Å": {"Mn–Se": 2.63, "Mg–Se": 2.76, "Ca–Se": 2.81}, "neighbours": {"Ca": "6 Se (4 at 2.81 and 2 at 2.90 Å) [CaSe₆ octahedron]", "Mg": "6 Se (2 at 2.76 and 4 at 2.82 Å) [MgSe₆ octahedron]", "Mn": "6 Se (2 at 2.63 and 4 at 2.81 Å) [MnSe₆ octahedron]", "Se1": "2 Mg at 2.76 Å, 2 Ca at 2.81 Å and 2 Mn at 2.81 Å", "Se2": "1 Mn at 2.63 Å, 4 Mg at 2.82 Å and 1 Ca at 2.90 Å"}, "shortest_distances_of_other_pairs_Å": {"Ca–Mg": 3.94, "Mg–Mn": 3.94, "Ca–Mn": 3.98, "Mg–Mg": 3.98}, "lowest_mixture_of_other_formulas": [{"formula": "MgSe", "space_group": "P6_3mc", "share_of_atoms": 0.5, "formation_energy_eV_per_atom": -1.473, "structure_is_from": "the Materials Project"}, {"formula": "CaSe", "space_group": "Fm-3m", "share_of_atoms": 0.25, "formation_energy_eV_per_atom": -2.324, "structure_is_from": "the Materials Project"}, {"formula": "MnSe", "space_group": "F-43m", "share_of_atoms": 0.25, "formation_energy_eV_per_atom": -0.94, "structure_is_from": "the Materials Project"}], "energy_above_that_mixture_meV_per_atom": 56}, "structure": {"cell": {"a": 5.63, "c": 11.053}, "sites": [["Ca", "2a", 0, 0, 0], ["Mg", "4d", 0, 0.5, 0.25], ["Mn", "2b", 0, 0, 0.5], ["Se", "4c", 0, 0.5, 0], ["Se", "4e", 0, 0, 0.2623]], "relaxed_in": "r²SCAN", "before_relaxation": {"source": "a calculated one from the Alexandria database", "space_group": "I4/mmm", "cell": {"a": 5.658, "c": 11.136}, "sites": [["Ca", "2a", 0, 0, 0], ["Mg", "4d", 0, 0.5, 0.25], ["Mn", "2b", 0, 0, 0.5], ["Se", "4c", 0, 0.5, 0], ["Se", "4e", 0, 0, 0.2628]]}}, "notes_on_the_results": {"notes": ["Through its 6 Se, Ca shares edges with 8 Mg and 4 Mn, and corners with 4 Ca (Ca–Se–Ca 180°) and 2 Mn. Through its 6 Se, Mg shares edges with 4 Ca, 4 Mg and 4 Mn, and corners with 6 Mg (Mg–Se–Mg 174 to 180°). Through its 6 Se, Mn shares edges with 4 Ca and 8 Mg, and corners with 2 Ca and 4 Mn (Mn–Se–Mn 180°).", "The formation energy is relative to fcc Ca, hcp Mg, antiferromagnetic δ-Mn (lower in r²SCAN than its usual form) and trigonal Se.", "The MgSe in the mixture lies 11 meV per atom below a measured form, which is in space group Fm-3m (COD 9008673).", "The MnSe in the mixture lies 40 meV per atom below its usual form, which is in space group Fm-3m (COD 1541251).", "Without a U, the gap in r²SCAN of a compound with moments on an open d shell can be several times too narrow."]}, "run_times": {"relaxation_and_ground_state": ["The learned potential PET-OMat, first guess at the structure, which DFT may not use (8 atoms): 9 s on 4 vCPUs (AMD EPYC).", "r²SCAN single point, 7 runs (spin-polarised): from 7 s (8 atoms, 32 k-points, light settings) to 19 s (16 atoms, 32 k-points, light settings) on 4 vCPUs (AMD EPYC), summing to 78 s.", "r²SCAN single point (16 atoms, 128 k-points, spin-polarised): 8 s on 16 vCPUs (AMD EPYC).", "r²SCAN relaxation (8 atoms, 75 k-points, spin-polarised, 5 steps): 15 s on 4 vCPUs (AMD EPYC).", "r²SCAN relaxation (16 atoms, 36 k-points, spin-polarised, 4 steps): 10 s on 16 vCPUs (AMD EPYC).", "r²SCAN single point with band energies, 3 runs (16 atoms, 128 k-points, spin-polarised): from 16 s (bands at 12 k-points) to 28 s (bands at 55 k-points) on 16 vCPUs (AMD EPYC), summing to 65 s.", "Together these used 29 vCPU-minutes."]}}